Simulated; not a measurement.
{"formula": "Sr2EuCu2NbO8", "space_group": "I4/mcm", "property": "magnetic ground state among collinear orders", "method": {"name": "r²SCAN+U (U = 3 eV on Cu)", "program": "dft", "known_error": "It can choose the wrong order, or give one to a crystal that really has none, and on three antiferromagnets of divalent Cu in our tests, r²SCAN with a U made the strongest coupling 1.3 to 1.9 times the measured one. Its competing phases and elements may have used any of our builds. Put on one zero, their energies agreed within 0.13 meV per atom in nine of ten, but about one magnetic run in fifty ended in another state."}, "notes": ["The moments are spins alone, and a site's is that within a sphere whose radius is about 0.4 of its atom's shortest bond.", "r²SCAN puts Eu's filled 4f levels too high, which narrows the gap of a compound of divalent Eu or closes it, and its volume can be 5% too small. It also binds trivalent Eu too weakly, by about 0.6 eV for each Eu atom beyond its usual error, in our test against measurement.", "Beside the open 4f shell of trivalent Ce, Eu or Yb, the gap in r²SCAN+U usually opens at the 4f levels, and was 4 to 8 times too narrow in our tests on five oxides."], "caution": "Some of these results are doubtful; see the notes after them.", "values": {"magnetic_order": "antiferromagnetic", "kind_of_order_is_decided_in_this_method": true, "net_moment_μB_per_formula_unit": 0.0, "site_moments_μB": {"Eu": [6.03, -6.03], "Cu": [0.6, -0.6]}, "list_of_orders": [{"order": "the ground state's order (spins opposed in all of the Cu–Cu pairs at 3.40 Å, all at 3.87 Å, all of the Eu–Eu pairs at 3.87 Å and half of the Cu–Eu pairs at 3.22 Å)", "energy_meV_per_magnetic_atom": -113}, {"order": "spins opposed in none of the Cu–Cu pairs at 3.40 Å, all at 3.87 Å, none of the Eu–Eu pairs at 3.87 Å and half of the Cu–Eu pairs at 3.22 Å", "energy_meV_per_magnetic_atom": -111}, {"order": "spins opposed in none of the Cu–Cu pairs at 3.40 Å, all at 3.87 Å, all of the Eu–Eu pairs at 3.87 Å and half of the Cu–Eu pairs at 3.22 Å", "energy_meV_per_magnetic_atom": -111}, {"order": "Cu opposed to Eu (spins opposed in none of the Cu–Cu pairs at 3.40 Å, none at 3.87 Å, none of the Eu–Eu pairs at 3.87 Å and all of the Cu–Eu pairs at 3.22 Å)", "energy_meV_per_magnetic_atom": -13.4}, {"order": "parallel spins", "energy_meV_per_magnetic_atom": 0}]}, "structure": {"cell": {"a": 5.472, "c": 23.33}, "sites": [["Sr", "8g", 0, 0.5, 0.0999], ["Eu", "4b", 0, 0.5, 0.25], ["Cu", "8f", 0, 0, 0.179], ["Nb", "4c", 0, 0, 0], ["O", "8f", 0, 0, 0.0835], ["O", "8h", 0.184, 0.684, 0], ["O", "16l", 0.2484, 0.7484, 0.3141]], "relaxed_in": "r²SCAN+U (U = 3 eV on Cu)", "starting_structure": "a calculated one from the Materials Project"}, "ground_state": {"method": "r²SCAN+U", "program": "dft", "energy_above_hull_meV_per_atom": 0}, "notes_on_the_results": {"notes": ["By their coarse meshes of k-points, the list's energies can be several meV off.", "Its Eu has a moment of about 6 μB, which marks it as trivalent, or nearly so. The real trivalent ion has no moment in its ground state, since its orbital moment, which is left out here, cancels its spin. r²SCAN+U also puts its one empty majority-spin 4f level at or just above the Fermi level, which closes any real gap or makes it far too narrow.", "Cu spins are opposed in all of the Cu–Cu pairs at 3.31 Å and in all at 3.87 Å. Eu spins are opposed in all of the Eu–Eu pairs at 3.87 Å and in none at 5.47 Å. The pairs of Cu spins that O bridges at over 140° are Cu–O–Cu at 3.87 Å (170°), all opposed.", "This is the lowest state found from 14 collinear starts. The list's distances and energies, per Eu or Cu atom, are from rougher runs with fewer k-points, on the structure relaxed from parallel spins. With the two compared states relaxed and with the full k-points, this state lies 117 meV per Eu or Cu atom below parallel spins. The list leaves out further states, from −58 up. In the list, the states at −13.4 and 0 are metals.", "The electrons with a U may settle in several states, and this is the lowest that a search found in this cell."]}}